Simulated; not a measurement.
{"series": "Permittivity and gap: rutile TiO₂, as a (001) film strained 25% of the way to the lattice of an electrode", "what_changes": "the electrode", "about": "These values are gathered from the members' own records, and the series may have further members that aren't given here. A pair of members is compared in the methods that have both. The methods disagree on it if two put it in opposite orders, each by more than any stated margin, and it's otherwise too close to tell if one is within that margin. Signs are counted likewise. A percentage is null where the mean size is within the margin. Agreement between methods doesn't show that they're right.", "quantities": [{"quantity": "1000 over the static permittivity normal to the film", "methods_and_checks": ["DFT in VASP at 0 K, in small ordered cells, from structures that the learned potential PET-MAD proposed. Each functional has its own relaxations. A ferroelectric cell's permittivity is that of one frozen domain. So a dopant or strain that makes it more polar can lower it here, and yet raise it at room temperature, by bringing the Curie point nearer. No such permittivity has a check against measurements. Of the checks against measurements that bear on such cells, r²SCAN+rVV10 passed 1 and missed 3, as the members' records say. Undoped rutile TiO₂ is much too soft here. Its permittivity in r²SCAN+rVV10 is about 270 along a and 440 along c, against a measured 90 and 167 at room temperature, and 115 and 251 at 4 K (Samara and Peercy). So it probably turns polar too readily with strain or dopants. In PBEsol even the stress-free crystal distorts, by its vibration at (½, ½, ¼), which the real one doesn't."], "members": [{"member": "IrO₂", "note": "Its own record lists a doubt.", "r²SCAN+rVV10": 2.8, "PBEsol": 1.2, "LDA": 3.6}, {"member": "MoO₂", "note": "Its own record lists a doubt.", "r²SCAN+rVV10": 2.9, "PBEsol": 2.3, "LDA": 2.0}, {"member": "RhO₂", "note": "Its own record lists a doubt.", "r²SCAN+rVV10": 2.8, "PBEsol": 1.2, "LDA": 3.6}, {"member": "RuO₂", "note": "Its own record lists a doubt.", "r²SCAN+rVV10": 2.8, "PBEsol": 1.2, "LDA": 3.6}, {"member": "SnO₂", "note": "Its own record lists a doubt.", "r²SCAN+rVV10": 2.3, "PBEsol": 1.9, "LDA": 2.0}, {"member": "WO₂", "note": "Its own record lists a doubt.", "r²SCAN+rVV10": 3.1, "PBEsol": 2.6, "LDA": 2.2}], "agreement": {"margin": 0.3, "all methods": {"on_each_member's_sign": {"agree": 6, "disagree": 0}, "on_each_pair's_order": {"agree": 0, "disagree": 9, "too_close_to_tell": 6}}, "PBEsol against r²SCAN+rVV10": {"on_each_member's_sign": {"agree": 6, "disagree": 0}, "on_each_pair's_order": {"agree": 2, "disagree": 3, "too_close_to_tell": 10}, "mean_difference": -1.05, "mean_absolute_difference_as_percent_of_the_mean_size": 37.7, "mean_absolute_difference_in_changes_between_members_as_percent_of_their_mean_size": null}, "LDA against r²SCAN+rVV10": {"on_each_member's_sign": {"agree": 6, "disagree": 0}, "on_each_pair's_order": {"agree": 3, "disagree": 0, "too_close_to_tell": 12}, "mean_difference": 0.05, "mean_absolute_difference_as_percent_of_the_mean_size": 26.9, "mean_absolute_difference_in_changes_between_members_as_percent_of_their_mean_size": null}}}, {"quantity": "1000 over the mean static permittivity", "methods_and_checks": ["DFT in VASP at 0 K, in small ordered cells, from structures that the learned potential PET-MAD proposed. Each functional has its own relaxations. A ferroelectric cell's permittivity is that of one frozen domain. So a dopant or strain that makes it more polar can lower it here, and yet raise it at room temperature, by bringing the Curie point nearer. No such permittivity has a check against measurements. Of the checks against measurements that bear on such cells, r²SCAN+rVV10 passed 1 and missed 3, as the members' records say. Undoped rutile TiO₂ is much too soft here. Its permittivity in r²SCAN+rVV10 is about 270 along a and 440 along c, against a measured 90 and 167 at room temperature, and 115 and 251 at 4 K (Samara and Peercy). So it probably turns polar too readily with strain or dopants. In PBEsol even the stress-free crystal distorts, by its vibration at (½, ½, ¼), which the real one doesn't."], "members": [{"member": "IrO₂", "note": "Its own record lists a doubt.", "r²SCAN+rVV10": 3.8, "PBEsol": 2.0, "LDA": 4.8}, {"member": "MoO₂", "note": "Its own record lists a doubt.", "r²SCAN+rVV10": 4.2, "PBEsol": 3.9, "LDA": 3.0}, {"member": "RhO₂", "note": "Its own record lists a doubt.", "r²SCAN+rVV10": 3.8, "PBEsol": 2.1, "LDA": 4.9}, {"member": "RuO₂", "note": "Its own record lists a doubt.", "r²SCAN+rVV10": 3.8, "PBEsol": 2.1, "LDA": 4.9}, {"member": "SnO₂", "note": "Its own record lists a doubt.", "r²SCAN+rVV10": 3.3, "PBEsol": 3.3, "LDA": 2.8}, {"member": "WO₂", "note": "Its own record lists a doubt.", "r²SCAN+rVV10": 4.5, "PBEsol": 4.4, "LDA": 3.4}], "agreement": {"margin": 0.3, "all methods": {"on_each_member's_sign": {"agree": 6, "disagree": 0}, "on_each_pair's_order": {"agree": 1, "disagree": 9, "too_close_to_tell": 5}}, "PBEsol against r²SCAN+rVV10": {"on_each_member's_sign": {"agree": 6, "disagree": 0}, "on_each_pair's_order": {"agree": 8, "disagree": 3, "too_close_to_tell": 4}, "mean_difference": -0.933, "mean_absolute_difference_as_percent_of_the_mean_size": 23.9, "mean_absolute_difference_in_changes_between_members_as_percent_of_their_mean_size": 211.1}, "LDA against r²SCAN+rVV10": {"on_each_member's_sign": {"agree": 6, "disagree": 0}, "on_each_pair's_order": {"agree": 4, "disagree": 6, "too_close_to_tell": 5}, "mean_difference": 0.0667, "mean_absolute_difference_as_percent_of_the_mean_size": 25.6, "mean_absolute_difference_in_changes_between_members_as_percent_of_their_mean_size": 272.2}}}, {"quantity": "the permittivity between fields of ±1 MV/cm normal to the film", "methods_and_checks": ["DFT in VASP at 0 K, in small ordered cells, from structures that the learned potential PET-MAD proposed. Each functional has its own relaxations. Of the checks against measurements that bear on such cells, r²SCAN+rVV10 passed none and missed 1, as the members' records say."], "members": [{"member": "IrO₂", "note": "Its own record lists a doubt.", "r²SCAN+rVV10": 278.0, "PBEsol": 377.0, "LDA": 243.0}, {"member": "MoO₂", "note": "Its own record lists a doubt.", "r²SCAN+rVV10": 390.0, "PBEsol": 498.0, "LDA": 357.0}, {"member": "RhO₂", "note": "Its own record lists a doubt.", "r²SCAN+rVV10": 278.0, "PBEsol": 370.0, "LDA": 240.0}, {"member": "RuO₂", "note": "Its own record lists a doubt.", "r²SCAN+rVV10": 277.0, "PBEsol": 370.0, "LDA": 241.0}, {"member": "SnO₂", "note": "Its own record lists a doubt.", "r²SCAN+rVV10": 357.0, "PBEsol": 473.0, "LDA": 325.0}, {"member": "WO₂", "note": "The field switches it in PBEsol. Its own record lists a doubt.", "r²SCAN+rVV10": 403.0, "PBEsol": 510.0, "LDA": 375.0}], "agreement": {"margin": 11.2, "all methods": {"on_each_member's_sign": {"agree": 6, "disagree": 0}, "on_each_pair's_order": {"agree": 12, "disagree": 0, "too_close_to_tell": 3}}, "PBEsol against r²SCAN+rVV10": {"on_each_member's_sign": {"agree": 6, "disagree": 0}, "on_each_pair's_order": {"agree": 12, "disagree": 0, "too_close_to_tell": 3}, "mean_difference": 102.0, "mean_absolute_difference_as_percent_of_the_mean_size": 31.0, "mean_absolute_difference_in_changes_between_members_as_percent_of_their_mean_size": 16.6}, "LDA against r²SCAN+rVV10": {"on_each_member's_sign": {"agree": 6, "disagree": 0}, "on_each_pair's_order": {"agree": 12, "disagree": 0, "too_close_to_tell": 3}, "mean_difference": -33.7, "mean_absolute_difference_as_percent_of_the_mean_size": 10.2, "mean_absolute_difference_in_changes_between_members_as_percent_of_their_mean_size": 6.1}}}, {"quantity": "the gap, in eV", "methods_and_checks": ["DFT in VASP at 0 K, in small ordered cells, from structures that the learned potential PET-MAD proposed. Each functional has its own relaxations, but for the hybrids and any G₀W₀, which are on the r²SCAN+rVV10 structures. Of the checks against measurements that bear on such cells, HSE06 passed 1 and missed none, as the members' records say."], "members": [{"member": "IrO₂", "note": "Its own record lists a doubt.", "r²SCAN+rVV10": 2.21, "PBEsol": 1.85, "LDA": 1.84, "HSE06": 3.41, "dielectric-dependent hybrid": 3.0, "G₀W₀": 3.57}, {"member": "MoO₂", "note": "Its own record lists a doubt.", "r²SCAN+rVV10": 2.26, "PBEsol": 1.93, "LDA": 1.87, "HSE06": 3.44, "dielectric-dependent hybrid": 3.09}, {"member": "RhO₂", "note": "Its own record lists a doubt.", "r²SCAN+rVV10": 2.21, "PBEsol": 1.85, "LDA": 1.84, "HSE06": 3.41, "dielectric-dependent hybrid": 3.0}, {"member": "RuO₂", "note": "Its own record lists a doubt.", "r²SCAN+rVV10": 2.21, "PBEsol": 1.85, "LDA": 1.84, "HSE06": 3.41, "dielectric-dependent hybrid": 3.0}, {"member": "SnO₂", "note": "Its own record lists a doubt.", "r²SCAN+rVV10": 2.23, "PBEsol": 1.91, "LDA": 1.85, "HSE06": 3.42, "dielectric-dependent hybrid": 3.04}, {"member": "WO₂", "note": "Its own record lists a doubt.", "r²SCAN+rVV10": 2.27, "PBEsol": 1.95, "LDA": 1.88, "HSE06": 3.45, "dielectric-dependent hybrid": 3.11}], "agreement": {"margin": 0.02, "all methods": {"on_each_member's_sign": {"agree": 6, "disagree": 0}, "on_each_pair's_order": {"agree": 7, "disagree": 0, "too_close_to_tell": 8}}, "PBEsol against r²SCAN+rVV10": {"on_each_member's_sign": {"agree": 6, "disagree": 0}, "on_each_pair's_order": {"agree": 7, "disagree": 0, "too_close_to_tell": 8}, "mean_difference": -0.342, "mean_absolute_difference_as_percent_of_the_mean_size": 15.3, "mean_absolute_difference_in_changes_between_members_as_percent_of_their_mean_size": 74.5}, "LDA against r²SCAN+rVV10": {"on_each_member's_sign": {"agree": 6, "disagree": 0}, "on_each_pair's_order": {"agree": 7, "disagree": 0, "too_close_to_tell": 8}, "mean_difference": -0.378, "mean_absolute_difference_as_percent_of_the_mean_size": 17.0, "mean_absolute_difference_in_changes_between_members_as_percent_of_their_mean_size": 36.2}, "HSE06 against r²SCAN+rVV10": {"on_each_member's_sign": {"agree": 6, "disagree": 0}, "on_each_pair's_order": {"agree": 7, "disagree": 0, "too_close_to_tell": 8}, "mean_difference": 1.19, "mean_absolute_difference_as_percent_of_the_mean_size": 53.4, "mean_absolute_difference_in_changes_between_members_as_percent_of_their_mean_size": 36.2}, "dielectric-dependent hybrid against r²SCAN+rVV10": {"on_each_member's_sign": {"agree": 6, "disagree": 0}, "on_each_pair's_order": {"agree": 8, "disagree": 0, "too_close_to_tell": 7}, "mean_difference": 0.808, "mean_absolute_difference_as_percent_of_the_mean_size": 36.2, "mean_absolute_difference_in_changes_between_members_as_percent_of_their_mean_size": 83.0}}}]}